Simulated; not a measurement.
{"formula": "Tl2PbO4", "space_group": "Fd-3m", "property": "effective masses", "method": {"name": "r²SCAN without spin–orbit coupling or phonons, as the bare bands' conductivity masses, averaged over each edge's carriers at 300 K", "program": "The DFT code and BoltzTraP2 26.3.1", "known_error": "In our tests against HSE06 with spin–orbit coupling, r²SCAN's mean masses were 8% off for the electrons of 12 semiconductors and 13% off for the holes of nine, which were mostly too light."}, "notes": ["The distance to the next band is the least at one k-point, among the states within 0.1 eV of the edge.", "Spin–orbit coupling on its heavy atoms can change the masses markedly.", "Coordinates of k are in the reciprocal axes of the conventional cell.", "The remaining notes are on the crystal's structure and ground state.", "The gap in r²SCAN is typically 20 to 30% too narrow, by our tests."], "structure": {"origin_choice": 2, "cell": {"a": 9.766}, "sites": [["Tl", "16c", 0, 0, 0], ["Pb", "8b", 0.375, 0.375, 0.375], ["O", "32e", 0.2346, 0.2346, 0.2346]], "relaxed_in": "r²SCAN", "starting_structure": "a calculated one, made by putting other elements into a structure from the Materials Project or the Crystallography Open Database and relaxing it with the learned potential PET-OMat"}, "values": {"electron_mass_mₑ": 1.9, "electron_density_of_states_mass_mₑ": 7.2, "effective_density_of_conduction_states_at_300_K_per_cm3": 4.8e+20, "conduction_bottom_at": "L", "distance_to_the_next_conduction_band_eV": 0.7, "hole_mass_mₑ": 1.4, "hole_density_of_states_mass_mₑ": 11, "effective_density_of_valence_states_at_300_K_per_cm3": 9.2e+20, "valence_top_at": "near k = (1, 0.21, 0.09)", "distance_to_the_next_valence_band_eV": 0.0}, "ground_state": {"method": "r²SCAN", "program": "dft", "energy_above_hull_meV_per_atom": 29, "magnetic_order": "none"}, "run_times": {"this_property": ["r²SCAN single point with band energies, 2 runs (14 atoms, 4×4×4 k-mesh): 7 s (bands at 2 k-points) and 10 s (bands at 16 k-points) on 4 vCPUs (Intel Xeon).", "r²SCAN single point with band energies, 5 runs (14 atoms, 4×4×4 k-mesh): from 7 s (bands at 227 k-points) to 15 s (bands at 320 k-points) on 16 vCPUs, summing to 54 s.", "BoltzTraP2, band interpolation and Boltzmann transport (14 atoms, 4 bands, 504 irreducible k-points): 16 s on 4 vCPUs (AMD EPYC).", "Together these used 17 vCPU-minutes."]}}